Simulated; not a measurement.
{"formula": "HfS2", "space_group": "Fd-3m", "property": "point defect", "of": {"defect": "interstitial H"}, "method": {"name": "HSE06 supercell at one k-point, with the atoms held where r²SCAN left them after a search in PBEsol, and corrected for its size", "program": "VASP 6.6.1, with our DFT code for the band gap and the permittivities, and pydefect 0.10.1 for the correction", "known_error": "Hydrogen's levels were 0.09 eV from measured ones on average in eight semiconductors."}, "notes": ["Charges from +1 to −1 were calculated, in a supercell of 48 atoms whose images lie 10.4 Å apart. There, at one mean-value k-point, away from Γ, VASP relaxed eleven defect structures with PBEsol, and then, with r²SCAN, the best at each charge that the defect held. A relaxation stops, often at its first step in the second functional, once it is predicted to gain under 4 meV more in the first or 8 meV in the second, and that gain is counted. One that runs out of steps may have up to 50 meV left. The size correction (after Kumagai and Oba) uses a static permittivity of 34.", "Only the nearest neighbours are listed, so longer bonds may be left out.", "A shallow level's depth isn't the hybrid's own, since the model takes its mass and permittivity from the study in r²SCAN."], "caution": "Some of these results are doubtful; see the notes after them.", "structure": {"origin_choice": 2, "cell": {"a": 10.359}, "sites": [["Hf", "16c", 0, 0, 0], ["S", "32e", 0.246, 0.246, 0.246]], "relaxed_in": "r²SCAN", "starting_structure": "a calculated one from the Alexandria database"}, "values": {"host_band_gap_eV": 1.43, "stable_charges": [1, 0], "transition_levels": [{"charges": "+1/0", "above_valence_band_eV": 1.43, "below_conduction_band_eV": 0.0, "kind": "shallow donor"}]}, "ground_state": {"method": "r²SCAN", "program": "our DFT code", "energy_above_hull_meV_per_atom": 9, "magnetic_order": "none"}, "notes_on_the_results": {"notes": ["VASP then ran HSE06 on three of the defect's structures and on the perfect cell, with the atoms held. Those are the states that were stable in r²SCAN or might become so, and the hybrid hasn't tested any other charge. The valence-band top is the perfect cell's highest level, moved by r²SCAN's step from its k-point to the true top, and the gap of 1.4 eV is HSE06's by our DFT code. These values leave out spin–orbit coupling, which narrows the ground state's gap by 0.05 eV.", "As the Fermi level rises through the gap, the defect's charge goes from +1 to 0. (+1/0) is shallow: no deeper state of its electron was found, and a hydrogen-like model with a calculated band mass of 0.37 free-electron masses binds it by under 0.01 eV. No negative state was found to be stable in the gap (though the crossing (+1/−1) lies only 0.24 eV inside the conduction band).", "Counting from the valence-band top, the study from r²SCAN's energies, in the same gap, has (+1/0) shallow, under 0.01 eV from the conduction-band bottom by a hydrogen-like model.", "At a charge of +1, it has 1 S at 1.36 Å.", "In HSE06 some of the charge is in a band at a charge of 0, so that state is left out.", "These further numbers aren't settled. A state at a charge of 0 isn't counted, since some of the charge is in a band. If it is counted, then by HSE06's own states, at +1, 0 and −1, (+1/0) lies 0.31 eV inside the conduction band. The energy of so spread an electron depends on the cell. At its one k-point, the perfect crystal's lowest empty level lies 0.53 eV above the conduction-band bottom, and the electron gains up to 0.12 eV by exchange with itself.", "The remaining notes are on the crystal's structure and ground state.", "The crystal lies 9 meV per atom above another structure of this formula, one from the Materials Project in space group P-3m1.", "At its size, the gap in r²SCAN is typically 20 to 40% too narrow, by our tests, and can be under half the real one."]}, "run_times": {"this_property": ["Our DFT code, HSE06 single point (12 atoms, 4×4×4 k-mesh): 33 s on 16 vCPUs (AMD EPYC).", "Our DFT code, r²SCAN single point with band energies (12 atoms, 4×4×4 k-mesh, bands at 4 k-points): 11 s on 4 vCPUs (AMD EPYC).", "Our DFT code, r²SCAN DFPT Γ-point phonons, permittivity and Born charges with their ground state (12 atoms, 5×5×5 k-mesh, further k-points of its own for the field's response): 56 s on 16 vCPUs (AMD EPYC).", "pydefect, finite-size charge corrections, 13 runs: 2 to 3 s each on 4 vCPUs, summing to 33 s.", "Its runs, timed or not, include those on the perfect crystal, and the semilocal search for the defect's structures."]}}